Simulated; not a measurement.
{"formula": "BaHg2F8", "space_group": "C2", "property": "relaxed structure and formation energy", "method": {"name": "r²SCAN", "program": "dft", "known_error": "On oxides and halides in our tests, it missed measured formation enthalpies by 0.07 eV per atom and volumes by 1% on average. Its competing phases and elements may have used any of our builds. Put on one zero, their energies agreed within 0.13 meV per atom in nine of ten, but about one magnetic run in fifty ended in another state."}, "notes": ["A learned potential took the relaxation's first steps, and DFT finished it. No distortion of lower symmetry was looked for, except any that an order of spins or orbitals brings, so the crystal may be unstable against one.", "The values with spin–orbit coupling rest on a further run, with no atom moved and the spins started along c. All the others leave it out.", "The hull is built from a list of measured and predicted phases of these elements, in the same method. Most of those were relaxed by a learned potential and then loosely by DFT, which in a few left the potential's cell as it was.", "A label such as F1 counts that element's sites, in the structure's order.", "The formation energy is relative to bcc Ba, solid Hg and F₂ molecules.", "Its gap is called direct or indirect in the zone of the magnetic cell, which is twice as large as the crystal's primitive cell and folds its bands.", "r²SCAN can choose the wrong magnetic order, or give one to a crystal that really has none."], "caution": "Some of these results are doubtful; see the notes after them.", "values": {"formation_energy_eV_per_atom": -2.079, "energy_above_hull_meV_per_atom": 0, "cohesive_energy_eV_per_atom": 2.99, "band_gap_eV": 0.95, "gap_is_direct": false, "least_direct_gap_eV": 1.02, "density_g_per_cm3": 6.8, "volume_Å3_per_atom": 15.33, "magnetic_order": "antiferromagnetic", "kind_of_order_is_decided_in_this_method": true, "net_moment_μB_per_formula_unit": 0.0, "formation_energy_with_spin_orbit_eV_per_atom": -2.087, "band_gap_with_spin_orbit_eV": 0.91, "dimensions_of_bonding": 3, "is_polar": true, "nearest_neighbours_Å": {"Hg–F": 2.06, "Ba–F": 2.69}, "neighbours": {"Ba": "12 F (10 at 2.69 to 2.97 and 2 at 3.41 Å) [distorted BaF₁₂ anticuboctahedron]", "Hg": "6 F (4 at 2.06 to 2.08 and 2 at 2.52 Å) [HgF₄ square, angles 83 to 100°; 1 more F at 2.93 Å]", "F1": "1 Hg at 2.06 Å and 2 Ba at 2.69 and 3.41 Å", "F2": "1 Hg at 2.06 Å and 2 Ba at 2.76 and 2.97 Å", "F3": "2 Hg at 2.07 and 2.52 Å (112° apart) and 1 Ba at 2.79 Å", "F4": "2 Hg at 2.08 and 2.52 Å (123° apart) and 1 Ba at 2.86 Å"}, "shortest_distances_of_other_pairs_Å": {"Hg–Hg": 3.82, "Ba–Hg": 3.93}, "lowest_mixture_of_other_formulas": [{"formula": "BaHgF5", "space_group": "P2_12_12_1", "share_of_atoms": 0.636, "formation_energy_eV_per_atom": -2.54, "structure_is_by_analogy": true}, {"formula": "HgF4", "space_group": "P2_1/c", "share_of_atoms": 0.227, "formation_energy_eV_per_atom": -1.067, "structure_is_from": "our own calculations"}, {"formula": "HgF2", "space_group": "Fm-3m", "share_of_atoms": 0.136, "formation_energy_eV_per_atom": -1.614, "structure_is_from": "the Materials Project"}], "energy_above_that_mixture_meV_per_atom": 0}, "structure": {"cell": {"a": 13.114, "b": 5.331, "c": 4.956, "beta": 103.15}, "sites": [["Ba", "2a", 0, 0, 0], ["Hg", "4c", 0.192, 0.5732, 0.6974], ["F", "4c", 0.0571, 0.4225, 0.7763], ["F", "4c", 0.1026, 0.89, 0.5872], ["F", "4c", 0.1714, 0.2707, 0.2983], ["F", "4c", 0.204, 0.7821, 0.1589]], "relaxed_in": "r²SCAN", "before_relaxation": {"source": "a guess, made by putting other elements into another crystal's structure, and relaxing or resizing it with learned potentials", "space_group": "C2", "cell": {"a": 12.969, "b": 5.225, "c": 5.056, "beta": 103.23}, "sites": [["Ba", "2a", 0, 0, 0], ["Hg", "4c", 0.1898, 0.5955, 0.6981], ["F", "4c", 0.0513, 0.4599, 0.784], ["F", "4c", 0.102, 0.9177, 0.5807], ["F", "4c", 0.1715, 0.2904, 0.2985], ["F", "4c", 0.2089, 0.7967, 0.1603]]}}, "notes_on_the_results": {"notes": ["Through its 12 F, Ba shares faces with 2 Hg, edges with 4 Ba and 2 Hg, and corners with 6 Hg. Through its 6 F, Hg shares a face with 1 Ba, an edge with 1 Ba, and corners with 3 Ba and 4 Hg (Hg–F–Hg 112 to 123°).", "Learned potentials relaxed some other structures of this formula and put them higher, and DFT didn't calculate them, so one may still be lower.", "At its size, the gap in r²SCAN is typically 20 to 40% too narrow, by our tests, and can be under half the real one."]}, "run_times": {"relaxation_and_ground_state": ["The learned potential PET-MAD, first guess at the structure, which DFT may not use (11 atoms): 9 s on 4 vCPUs (AMD EPYC).", "r²SCAN single point, 6 runs (11 atoms): from 15 s (75 k-points, light settings) to 27 s (75 k-points, spin-polarised, light settings) on 4 vCPUs (Intel Xeon), summing to 2.3 min.", "r²SCAN single point, 10 runs (spin-polarised): from 5 s (22 atoms, 40 k-points, light settings) to 29 s (22 atoms, 112 k-points) on 16 vCPUs, summing to 2.3 min.", "r²SCAN relaxation (11 atoms, 120 k-points, spin-polarised, 7 steps): 22 s on 16 vCPUs (Intel Xeon).", "r²SCAN single point with band energies, 3 runs (22 atoms, spin-polarised): from 26 s (40 k-points, bands at 15 k-points) to 2.4 min (112 k-points, bands at 129 k-points) on 16 vCPUs (Intel Xeon), summing to 3.3 min.", "r²SCAN+SOC single point with band energies (22 atoms, 40 k-points, bands at 15 k-points): 83 s on 16 vCPUs (Intel Xeon).", "Together these used 2.1 vCPU-hours."]}}